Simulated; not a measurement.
{"formula": "W3MoTe2Se6", "space_group": "P-6m2", "property": "spin–orbit splittings at the band edges", "method": {"name": "r²SCAN with spin–orbit coupling", "program": "dft", "known_error": "In our tests on 11 semiconductors with no atom heavier than tellurium, r²SCAN's split-off energies were typically 5% under the measured ones (in Carrier and Wei, arXiv:cond-mat/0403409), while its gaps are usually too narrow, and its spin splittings have had only one test against measurement (Sakano et al., arXiv:1205.3005)."}, "notes": ["The bands, and so the gap, were made self-consistent with spin–orbit coupling, with no atom moved.", "The remaining notes are on the crystal's structure and ground state.", "The ground state's two gaps alone don't show whether spin–orbit coupling has inverted the bands.", "Without spin–orbit coupling, a narrow gap in r²SCAN+rVV10 of a compound of Sb, Te, Hg or Tl can be too wide as well as too narrow.", "With spin–orbit coupling a gap in r²SCAN+rVV10 is usually too narrow, unless the bands are inverted, so it needn't be nearer the real one than the gap without."], "caution": "Some of these results are doubtful; see the notes after them.", "structure": {"cell": {"a": 3.357, "c": 26.837}, "sites": [["W", "1a", 0, 0, 0], ["W", "2h", "1/3", "2/3", 0.2573], ["Mo", "1b", 0, 0, 0.5], ["Te", "2h", "1/3", "2/3", 0.0698], ["Se", "2g", 0, 0, 0.196], ["Se", "2g", 0, 0, 0.3186], ["Se", "2h", "1/3", "2/3", 0.4389]], "relaxed_in": "r²SCAN+rVV10", "starting_structure": "a calculated one from the Alexandria database"}, "values": {"r²SCAN_gap_without_the_coupling_eV": 0.59, "r²SCAN_gap_with_the_coupling_eV": 0.37, "valence_top_at": "K", "conduction_bottom_at": "K", "valence_spin_splitting_meV": 390, "conduction_spin_splitting_meV": 20}, "ground_state": {"method": "r²SCAN+rVV10", "program": "dft", "energy_above_hull_meV_per_atom": 45, "magnetic_order": "none"}, "notes_on_the_results": {"notes": ["In so narrow a gap the coupling may have inverted the bands, which this calculation doesn't check.", "Without the coupling, the conduction edge at K has three levels within 273 meV. With it, the second pair of levels there lies 248 meV higher than the first, and the third 278 meV higher. The closest fit to one threefold level has a split-off energy of 36 meV. That doesn't count as a value, since the fit misses one of the levels by 13 meV.", "Without the coupling, the valence edge isn't a threefold level that lies clear of the other bands, so it gets no split-off energy.", "Spins at the valence edge: the band's two branches lie 389 meV apart, with their spins along [0 0 1]. The edge is a valley away from the k-points at which time reversal makes them meet, so it has no linear coefficient. Of such points the band comes nearest to the edge at M, 256 meV lower, near which its branches part by 2αk, with α of 1.59 eV Å along [0 1 0] and next to nothing across it.", "Spins at the conduction edge: the band's two branches lie 20 meV apart, with their spins along [0 0 1]. The edge is a valley away from the k-points at which time reversal makes them meet, so it has no linear coefficient.", "The remaining notes are on the crystal's structure and ground state.", "Another structure of this formula, one from the Materials Project in space group P-6m2 too but with its atoms arranged differently, lies 20 meV per atom below the crystal."]}, "run_times": {"this_property": ["r²SCAN single point, 2 runs (12 atoms): 9 s (49 k-points) and 24 s (242 k-points) on 4 vCPUs (AMD EPYC).", "r²SCAN single point with band energies (12 atoms, 162 k-points, bands at 66 k-points): 14 s on 16 vCPUs (AMD EPYC).", "r²SCAN single point with band energies (12 atoms, 162 k-points, bands at 9 k-points): 22 s on 4 vCPUs (AMD EPYC).", "r²SCAN+SOC single point with band energies (12 atoms, 64 k-points, with a search for the band edges over many further k-points): 43 s on 16 vCPUs (AMD EPYC).", "Together these used 19 vCPU-minutes."]}}